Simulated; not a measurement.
{"formula": "NiPdZn2", "space_group": "P4/mmm", "property": "electric field gradients and quadrupole couplings", "method": {"name": "r²SCAN", "program": "our DFT code", "known_error": "In our tests on 74 crystals, 83 quadrupole couplings of various elements lay typically 10% from the measured ones, and within 25% four times in five, though small ones can be far off."}, "notes": ["The gradients are for atoms at rest. Vzz is the tensor's principal value of largest size. A coupling is the size of eQVzz/h, for the isotope's tabulated quadrupole moment Q (Stone, IAEA, INDC(NDS)-0833, 2021).", "The gradient at Pd is what is left of large parts that cancel. In our repeats of gradients over 0.3 × 10²¹ V/m² that passed our other checks, our DFT code's and VASP's sizes differed by over a quarter at 3 of 36 sites of Pd and 12 of 55 of Pt.", "The gradient at Ni is less sure than the known error says. In our repeats of gradients over 0.3 × 10²¹ V/m² that passed our other checks, our DFT code's and VASP's sizes differed by over a quarter at 17 of 48 sites of Ni and 12 of 44 of Ir, against 4% of all others."], "caution": "Some of these results are doubtful; see the notes after them.", "structure": {"cell": {"a": 3.927, "c": 3.329}, "sites": [["Ni", "1a", 0, 0, 0], ["Pd", "1c", 0.5, 0.5, 0], ["Zn", "2e", 0, 0.5, 0.5]], "relaxed_in": "r²SCAN", "starting_structure": "a calculated one from the Alexandria database"}, "values": {"sites": {"Ni": {"Vzz_1e21_V_per_m2": 2.81, "asymmetry": 0.0, "isotope": "61Ni", "quadrupole_coupling_size_MHz": 11.0, "highest_NQR_line_MHz": 5.5}, "Pd": {"Vzz_1e21_V_per_m2": 5.15, "asymmetry": 0.0, "isotope": "105Pd", "quadrupole_coupling_size_MHz": 82.2, "highest_NQR_line_MHz": 24.7}, "Zn": {"Vzz_1e21_V_per_m2": -1.64, "asymmetry": 0.63, "Vzz_axis": "along c", "isotope": "67Zn", "quadrupole_coupling_size_MHz": 4.83, "highest_NQR_line_MHz": 1.36}}}, "ground_state": {"method": "r²SCAN", "program": "our DFT code", "energy_above_hull_meV_per_atom": 37, "magnetic_order": "none"}, "notes_on_the_results": {"notes": ["At Ni and Pd, a coarser mesh of k-points may change the gradient by up to a quarter, or by 0.04 × 10²¹ V/m² where it is small."]}, "run_times": {"this_property": ["Our DFT code, r²SCAN single point with electric field gradients (4 atoms, 19,200 k-points): 11 s on 16 vCPUs (AMD EPYC).", "Our DFT code, r²SCAN single point with electric field gradients (4 atoms, 7,650 k-points): 40 s on 4 vCPUs (Intel Xeon).", "Together these used 5.6 vCPU-minutes."]}}